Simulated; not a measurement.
{"material": "amorphous SiO₂/largely crystalline HfO₂ with an oxide layer of 75% Be and 25% Sc", "family": "dipole layers between amorphous silica and largely crystalline hafnia", "design": {"dopant": "Sc", "codopant": "Be", "share": 75}, "added_cations_1e14_per_cm2": {"Be": 5.44, "Sc": 1.81}, "method": "Learned potentials made this structure. NEP89 quenched the two films, and PET-MAD relaxed them, and then, with every mass set to 25 u, melted the middle of the stack at 5000 K, held it at 3200 K for 4.5 ps, cooled it to 1400 K in 9 ps and then to 100 K, and relaxed it. r²SCAN at 500 eV (PAW, Γ point, dipole correction) then relaxed it for up to 12 steps, towards 0.12 eV/Å. Atoms tagged 0 stayed where the potentials put them, and those tagged 2 moved as one body. The undoped stacks' and crystalline oxides' values were calculated beforehand in the DFT code, with the same PAW files. A threshold shift is the vacuum step of a blank, which is the same stack with a layer of HfO₂, less this stack's.", "check_against_measurements": "This method missed its check: for six elements, differences between mean shifts were 0.32 V off, where 0.25 was allowed and predicting no change gives 0.44. That supports a large change's direction, and not its size. The other quantities are unchecked. No measured shift was compared for Be. Measured with Sc alone, in other stacks: −0.05 V for a whole film of its oxide, with fixed charge taken out (Adachi et al., ECS Transactions 11(4), 157, 2007).", "limits": "There is no silicon channel, gate metal or fixed charge, and the layer was put at the interface by hand. The potentials have no explicit long-range electrostatics. PET-MAD's energies favour large dipoles more than r²SCAN's do, so it probably exaggerates differences between layers. The slab's free faces can set its gap. The melt's height is fixed by an assumed volume for each oxide, which the added thickness mostly repeats.", "note": "This is one small glass. Its step scatters from glass to glass by 0.6 to 1.2 V, depending on the layer, so only the mean of many is a prediction. A state's shares are as the DFT code divides it among the atoms, and another division would give other shares.", "zero_of_the_shifts": "The blank only adds HfO₂ to HfO₂, which should shift nothing, yet its vacuum step lies 0.26 ± 0.05 V from that of the stack with no layer, for an unknown cause. So the zero of these shifts is unsure by about that much, and those from the blank were mostly more negative than the measured ones.", "threshold_shift_of_all_cells_V": {"mean": 0.051, "standard_error": 0.065, "cells": 128, "mean_from_the_stack_with_no_layer": 0.316}, "r2SCAN": {"vacuum_step_hafnia_less_silica_eV": -0.121, "slab_gap_eV": 2.921, "highest_filled_state_shares": {"O": 0.93, "Si": 0.0, "Hf": 0.03, "Be": 0.03, "Sc": 0.01}, "lowest_empty_state_shares": {"O": 0.55, "Si": 0.45, "Hf": 0.0, "Be": 0.0, "Sc": 0.0}, "threshold_shift_V": -0.895, "largest_force_left_eV_per_angstrom": 0.074, "dopants": {"Be": {"effective_coordination_number": 3.18, "oxygen_bond_angstrom": 1.579, "share_of_its_oxygens_on_Si": 0.33, "share_of_its_oxygens_on_Hf": 0.67}, "Sc": {"effective_coordination_number": 4.17, "oxygen_bond_angstrom": 2.021, "share_of_its_oxygens_on_Si": 0.33, "share_of_its_oxygens_on_Hf": 0.56}}, "Si_O_Si_bridges": 45, "oxygens_on_one_Si": 6, "O_O_bonds": 0}, "structure_from_the_learned_potentials": {"cell_angstrom": [10.5, 10.5, 28.0], "elements": "O Si O O O Si Si Si Si O O Si O O O O Si O O O O O O Si O Si O O O O O Si O O O O Si O O Si O O Si O Si Si O O O Si Si Si Si O Si Si O Si O O O Si Si O O O O O O O O O O Hf O O O Hf Hf Hf O O O Hf O O O O Hf Hf Hf Hf O Hf Hf O O O O O Hf Hf O O O Hf Hf Hf O O O O O O O Hf O O O O O O O Hf O O Hf Hf Hf O O Hf O O O O Hf O O O O O O Hf O Be Be O Sc O Be O Be O Be O O Be O O Sc", "tags": "10011101111111000001100011010111011110101011100001010001110100000111000122221112212121111111212211222121222122221112111221121212211122112211221211111111111111111", "positions_angstrom": [[4.918, 10.001, 11.871], [4.524, 10.298, 5.85], [1.972, 4.996, 6.396], [3.329, 0.028, 9.832], [3.172, 1.456, 11.993], [2.507, 2.878, 12.134], [3.104, 3.962, 6.966], [9.964, 6.362, 12.305], [5.905, 8.986, 11.086], [0.794, 8.567, 10.454], [8.377, 6.439, 12.693], [0.74, 9.1, 12.112], [3.479, 3.872, 12.946], [7.304, 2.803, 10.265], [4.598, 0.019, 7.488], [3.506, 0.895, 5.186], [0.924, 6.164, 6.861], [7.426, 4.479, 6.243], [9.435, 8.549, 8.56], [0.108, 5.108, 13.099], [7.449, 9.316, 11.348], [1.912, 10.171, 6.791], [0.801, 6.593, 8.43], [9.848, 1.529, 6.194], [0.351, 7.632, 12.839], [7.36, 5.314, 12.181], [3.828, 8.836, 5.626], [8.08, 1.238, 12.192], [4.62, 3.964, 6.299], [9.799, 2.908, 14.661], [4.125, 5.697, 10.738], [10.469, 7.568, 9.511], [3.237, 8.404, 8.144], [1.031, 2.775, 12.706], [5.813, 5.282, 12.815], [3.549, 6.782, 13.124], [3.43, 10.481, 11.457], [7.57, 10.186, 7.443], [8.003, 3.875, 12.524], [2.565, 8.672, 6.67], [9.963, 10.096, 11.937], [9.697, 3.078, 6.601], [7.235, 2.57, 11.896], [5.687, 7.507, 11.66], [4.711, 6.353, 12.185], [2.15, 1.126, 6.07], [9.974, 0.565, 7.507], [9.91, 5.659, 6.477], [6.497, 2.114, 6.83], [3.315, 4.629, 9.973], [7.138, 0.727, 6.26], [8.563, 10.492, 11.292], [8.919, 4.444, 6.949], [8.658, 4.427, 8.567], [4.135, 9.626, 8.773], [7.344, 4.211, 9.485], [5.45, 9.023, 9.522], [0.461, 3.735, 13.934], [6.092, 4.233, 8.445], [2.326, 9.508, 12.073], [2.488, 2.455, 6.965], [8.942, 10.105, 8.325], [6.124, 3.7, 6.902], [1.508, 7.546, 6.187], [8.492, 1.073, 5.415], [7.157, 5.4, 10.559], [8.737, 0.353, 9.735], [9.958, 6.448, 10.647], [3.309, 4.565, 8.431], [6.03, 0.002, 5.314], [0.724, 1.404, 5.337], [2.404, 3.542, 10.611], [3.606, 2.805, 20.996], [5.356, 3.922, 21.277], [0.109, 5.332, 20.795], [5.349, 5.293, 22.746], [5.183, 7.653, 15.58], [7.124, 0.376, 18.725], [6.909, 5.384, 18.596], [7.109, 1.339, 22.386], [7.106, 0.082, 20.804], [7.436, 7.102, 17.635], [1.855, 0.043, 22.758], [5.414, 2.524, 16.679], [7.103, 8.056, 20.987], [5.395, 9.426, 19.172], [1.767, 9.406, 19.156], [8.832, 9.554, 19.033], [1.603, 8.144, 17.453], [3.62, 0.182, 18.562], [0.317, 5.385, 18.649], [1.791, 2.485, 16.743], [3.594, 5.333, 20.795], [8.869, 2.989, 17.495], [8.86, 3.921, 21.28], [8.853, 5.296, 22.747], [1.57, 1.269, 15.154], [5.397, 4.08, 19.213], [8.861, 0.043, 22.756], [5.356, 0.044, 22.76], [5.354, 9.174, 21.287], [3.606, 4.976, 18.68], [3.603, 0.081, 20.803], [1.876, 1.371, 18.489], [0.108, 2.806, 20.997], [3.6, 6.584, 22.38], [1.856, 3.923, 21.283], [0.035, 0.336, 18.668], [0.108, 0.084, 20.799], [0.102, 8.057, 20.99], [5.36, 2.486, 22.806], [1.848, 7.736, 22.81], [8.843, 4.483, 19.031], [5.064, 6.415, 18.378], [5.325, 1.402, 18.513], [3.607, 1.336, 22.386], [6.926, 9.611, 17.089], [2.181, 6.374, 18.214], [10.267, 7.161, 17.918], [1.859, 2.486, 22.814], [5.354, 7.734, 22.808], [0.166, 9.576, 17.058], [4.736, 3.539, 14.93], [7.101, 6.586, 22.376], [0.187, 4.024, 17.211], [7.099, 5.332, 20.791], [5.532, 8.113, 17.419], [8.854, 9.174, 21.283], [0.108, 1.335, 22.387], [8.514, 10.246, 15.392], [3.532, 3.658, 17.196], [8.873, 8.484, 16.803], [7.11, 2.807, 20.993], [8.85, 7.736, 22.807], [7.037, 4.047, 17.104], [1.837, 4.099, 19.259], [1.852, 9.174, 21.284], [3.602, 8.057, 20.996], [3.569, 9.028, 17.323], [3.647, 1.215, 16.639], [1.853, 5.294, 22.757], [8.857, 2.486, 22.813], [8.858, 1.674, 19.044], [0.102, 6.588, 22.38], [5.763, 2.574, 12.456], [4.296, 0.447, 15.409], [7.145, 0.31, 15.921], [7.408, 1.6, 16.966], [10.049, 0.841, 14.946], [10.286, 1.572, 16.949], [2.013, 10.478, 14.477], [1.766, 7.754, 15.475], [5.077, 3.554, 13.385], [3.475, 10.055, 14.503], [0.428, 8.135, 14.59], [5.748, 0.916, 15.392], [0.758, 9.681, 13.96], [3.285, 3.953, 14.536], [9.607, 7.709, 15.248], [1.786, 3.947, 14.948], [3.565, 8.07, 14.661]]}, "structure_after_r2SCAN": {"cell_angstrom": [10.5, 10.5, 28.0], "elements": "O Si O O O Si Si Si Si O O Si O O O O Si O O O O O O Si O Si O O O O O Si O O O O Si O O Si O O Si O Si Si O O O Si Si Si Si O Si Si O Si O O O Si Si O O O O O O O O O O Hf O O O Hf Hf Hf O O O Hf O O O O Hf Hf Hf Hf O Hf Hf O O O O O Hf Hf O O O Hf Hf Hf O O O O O O O Hf O O O O O O O Hf O O Hf Hf Hf O O Hf O O O O Hf O O O O O O Hf O Be Be O Sc O Be O Be O Be O O Be O O Sc", "tags": "10011101111111000001100011010111011110101011100001010001110100000111000122221112212121111111212211222121222122221112111221121212211122112211221211111111111111111", "positions_angstrom": [[4.884, 10.069, 11.862], [4.524, 10.298, 5.85], [1.972, 4.996, 6.396], [3.294, 0.005, 9.827], [2.939, 1.415, 11.958], [2.34, 2.872, 12.064], [3.104, 3.962, 6.966], [9.835, 6.464, 12.28], [5.858, 9.016, 11.103], [0.807, 8.578, 10.438], [8.25, 6.489, 12.676], [0.695, 9.167, 12.101], [3.342, 3.865, 12.837], [7.277, 2.823, 10.264], [4.598, 0.019, 7.488], [3.506, 0.895, 5.186], [0.924, 6.164, 6.861], [7.426, 4.479, 6.243], [9.435, 8.549, 8.56], [-0.001, 5.2, 13.012], [7.412, 9.309, 11.355], [1.912, 10.171, 6.791], [0.801, 6.593, 8.43], [9.848, 1.529, 6.194], [0.203, 7.738, 12.83], [7.258, 5.335, 12.169], [3.828, 8.836, 5.626], [7.978, 1.244, 12.169], [4.62, 3.964, 6.299], [9.654, 3.057, 14.607], [3.964, 5.737, 10.75], [10.466, 7.589, 9.504], [3.237, 8.404, 8.144], [0.862, 2.851, 12.638], [5.701, 5.303, 12.752], [3.443, 6.76, 13.17], [3.367, 10.464, 11.459], [7.57, 10.186, 7.443], [7.876, 3.893, 12.541], [2.565, 8.672, 6.67], [9.944, 10.157, 11.79], [9.697, 3.078, 6.601], [7.135, 2.583, 11.887], [5.55, 7.554, 11.673], [4.586, 6.383, 12.183], [2.15, 1.126, 6.07], [9.974, 0.565, 7.507], [9.91, 5.659, 6.477], [6.497, 2.114, 6.83], [3.206, 4.644, 9.97], [7.138, 0.727, 6.26], [8.496, 10.516, 11.266], [8.919, 4.444, 6.949], [8.658, 4.427, 8.567], [4.135, 9.626, 8.773], [7.336, 4.225, 9.482], [5.449, 9.046, 9.525], [0.325, 3.839, 13.86], [6.092, 4.233, 8.445], [2.343, 9.394, 12.083], [2.488, 2.455, 6.965], [8.942, 10.105, 8.325], [6.124, 3.7, 6.902], [1.508, 7.546, 6.187], [8.492, 1.073, 5.415], [7.125, 5.423, 10.54], [8.64, 0.371, 9.702], [9.864, 6.525, 10.628], [3.309, 4.565, 8.431], [6.03, 0.002, 5.314], [0.724, 1.404, 5.337], [2.29, 3.516, 10.53], [3.401, 3.162, 20.934], [5.151, 4.279, 21.216], [-0.096, 5.689, 20.734], [5.144, 5.65, 22.685], [4.949, 7.941, 15.526], [6.94, 0.688, 18.666], [6.7, 5.692, 18.536], [6.904, 1.696, 22.325], [6.902, 0.439, 20.743], [7.225, 7.393, 17.554], [1.65, 0.4, 22.697], [5.253, 2.804, 16.621], [6.898, 8.413, 20.926], [5.2, 9.752, 19.115], [1.546, 9.73, 19.089], [8.647, 9.873, 18.954], [1.425, 8.462, 17.396], [3.437, 0.501, 18.52], [0.119, 5.705, 18.577], [1.633, 2.76, 16.695], [3.389, 5.69, 20.734], [8.681, 3.301, 17.446], [8.655, 4.278, 21.219], [8.648, 5.652, 22.686], [1.4, 1.46, 15.149], [5.19, 4.41, 19.154], [8.656, 0.4, 22.695], [5.152, 0.4, 22.699], [5.149, 9.53, 21.226], [3.404, 5.29, 18.614], [3.398, 0.438, 20.742], [1.697, 1.687, 18.448], [-0.096, 3.163, 20.936], [3.395, 6.941, 22.319], [1.652, 4.28, 21.222], [-0.152, 0.639, 18.613], [-0.097, 0.44, 20.738], [-0.103, 8.414, 20.929], [5.155, 2.843, 22.745], [1.644, 8.093, 22.749], [8.644, 4.814, 18.958], [4.862, 6.732, 18.315], [5.147, 1.726, 18.457], [3.402, 1.693, 22.325], [6.73, 9.904, 17.049], [1.982, 6.687, 18.13], [10.082, 7.504, 17.877], [1.654, 2.842, 22.752], [5.149, 8.09, 22.747], [-0.021, 9.903, 16.944], [4.584, 3.727, 14.838], [6.896, 6.943, 22.315], [-0.009, 4.341, 17.132], [6.894, 5.689, 20.73], [5.319, 8.426, 17.361], [8.649, 9.531, 21.222], [-0.097, 1.692, 22.326], [8.301, 10.469, 15.328], [3.353, 3.965, 17.122], [8.675, 8.75, 16.748], [6.905, 3.164, 20.932], [8.645, 8.093, 22.746], [6.828, 4.335, 17.054], [1.634, 4.429, 19.19], [1.647, 9.531, 21.222], [3.397, 8.414, 20.935], [3.376, 9.353, 17.3], [3.466, 1.508, 16.591], [1.648, 5.651, 22.696], [8.652, 2.843, 22.752], [8.659, 1.998, 18.998], [-0.103, 6.945, 22.319], [5.639, 2.586, 12.392], [4.113, 0.701, 15.381], [6.956, 0.572, 15.876], [7.252, 1.882, 16.888], [9.897, 1.015, 15.023], [10.114, 1.883, 16.933], [1.86, 10.7, 14.439], [1.613, 8.009, 15.427], [4.929, 3.564, 13.31], [3.322, 10.301, 14.454], [0.269, 8.334, 14.57], [5.563, 1.161, 15.356], [0.66, 9.852, 13.852], [3.146, 4.135, 14.412], [9.435, 7.957, 15.204], [1.654, 4.109, 14.838], [3.381, 8.286, 14.515]]}, "run_times": ["melt and quench of 2 cells with the learned potential PET-MAD, 64 runs (161 atoms): 1,920 to 4,810 s each on 4 vCPUs (AMD EPYC, Intel Xeon).", "r²SCAN relaxation, 128 runs (161 atoms): 111 to 1,269 s each on 16 vCPUs (AMD EPYC, Intel Xeon).", "HSE06 single point, 4 runs (161 atoms): 605 to 812 s each on 16 vCPUs (AMD EPYC, Intel Xeon)."]}